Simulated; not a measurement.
{"formula": "NaLiRhO3", "space_group": "C2/m", "property": "orbital make-up of the electronic states", "method": {"name": "r²SCAN, with Löwdin's projections of the states", "program": "our DFT code", "known_error": "In our tests on 61 crystals, our DFT code and VASP agreed within 0.05 eV on a centre and 1 point on a share nine times in ten, but another choice of orbitals often changes a share by 10 to 60% of itself, and typically moves a centre by 0.1 eV, or by 0.3 for an early metal's d and 0.7 for a metal's p."}, "notes": ["Our DFT code projects the states on free atoms' orbitals, made orthogonal by Löwdin's method, and our own script averages over energy, so counts and shares are approximate.", "A shell's centre is the mean energy of the middle 80% of its filled states, over all its element's atoms, and its marks are the means around their 10% and 90% points. Its count includes its share of the bonds, so a formally empty shell has one too.", "What a shell has below the lowest energy that is counted, as in the 2s bands of N, O and F, is left out, so its count can be short.", "Energies are from the Fermi level, and states are counted down to −12 eV. A shell may have gaps between its marks, so its centre is a mean and needn't be a level. Weight in a distant band can pull a mark far out, and the centre too.", "Densities of states are of both spins, and are converged to about 5%, except beside narrow peaks and in dips. Those at the Fermi level are averaged over about 0.1 eV, so beside a steep edge they take in its tail.", "The rest of the states lies in shells that aren't named, such as most elements' outer s, or in no orbital, as between the atoms. Most metals' empty p shells aren't projected on, so their neighbours' counts and shares take in part of that weight.", "The remaining notes are on the crystal's structure and ground state.", "Without a U, r²SCAN can turn an insulating oxide or halide with moments into a metal.", "r²SCAN can give a metal moments that are too large, or that the real one lacks, and can choose the wrong order."], "caution": "The crystal's structure or ground state is in some doubt; see the notes after the results.", "structure": {"cell": {"a": 5.276, "b": 9.007, "c": 5.345, "beta": 107.84}, "sites": [["Na", "4g", 0, 0.3401, 0], ["Li", "2a", 0, 0, 0], ["Li", "2d", 0, 0.5, 0.5], ["Rh", "4h", 0, 0.1661, 0.5], ["O", "4i", 0.2008, 0, 0.7257], ["O", "8j", 0.2418, 0.3264, 0.7067]], "relaxed_in": "r²SCAN", "starting_structure": "a calculated one, made by putting other elements into a structure from the Materials Project or the Crystallography Open Database and relaxing it with the learned potential PET-OMat"}, "values": {"filled_shells": {"Rh 4d": {"electrons_per_atom": 7.0, "centre_eV": -3.38, "lower_mark_eV": -6.2, "upper_mark_eV": -0.5}, "O 2p": {"electrons_per_atom": 5.0, "centre_eV": -3.71, "lower_mark_eV": -6.1, "upper_mark_eV": -1.3}}, "states_at_the_fermi_level_per_eV_per_atom": 0.56, "mean_states_per_eV_per_atom_in_ranges_from_the_fermi_level": {"−1.5 to 0 eV": 0.51, "−0.3 to 0 eV": 0.31, "0 to 0.3 eV": 0.51, "0 to 1.5 eV": 0.11}, "shares_at_the_fermi_level_percent": {"Rh 4d": 57, "O 2p": 39, "the rest": 4}, "states_at_the_fermi_level_per_eV_per_atom_of_its_element": {"Rh 4d": 1.92, "O 2p": 0.44}}, "ground_state": {"method": "r²SCAN", "program": "our DFT code", "energy_above_hull_meV_per_atom": 13, "magnetic_order": "ferromagnetic"}, "notes_on_the_results": {"notes": ["Within 1.5 eV of the Fermi level the density of states, per eV and atom and averaged over about 0.1 eV, is highest (0.99) at −0.60 eV. It stays above half of that from −0.83 to −0.38 eV. Within 1.5 eV of the Fermi level it is lowest (0.000) at +1.20 eV.", "The remaining notes are on the crystal's structure and ground state.", "The ground state leaves out spin–orbit coupling, which is strong on Rh, and can change or remove the moments, and with them the order and any gap."]}, "run_times": {"this_property": ["Our DFT code, r²SCAN single point with density of states (12 atoms, 448 k-points, 2,925-point k-mesh for the density of states, spin-polarised): 1.7 min on 16 vCPUs (Intel Xeon)."]}}